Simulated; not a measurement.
{"formula": "La2ZnPdO6", "space_group": "P2_1/c", "property": "point defect", "of": {"defect": "O vacancy", "site": ["O", "4e", 0.3409, 0.213, 0.0456]}, "method": {"name": "DD-RSH-CAM supercell at one k-point, with the atoms held where r²SCAN left them after a search in PBEsol, and corrected for its size", "program": "VASP 6.6.1, with our DFT code for the band gap and the permittivities, and pydefect 0.10.1 for the correction", "known_error": "Seven anion vacancies' levels were 0.2 eV from measured ones on average."}, "notes": ["VASP then ran DD-RSH-CAM on three of the defect's structures and on the perfect cell, with the atoms held. Those are the states that were stable in r²SCAN or might become so, and the hybrid hasn't tested any other charge. The valence-band top is the perfect cell's highest level, moved by r²SCAN's step from its k-point to the true top, and the gap of 3.7 eV is DD-RSH-CAM's by our DFT code. DD-RSH-CAM's share of exact exchange falls from 100% at short range to 15% at long range, which is the inverse of the crystal's electronic permittivity, and is half way between at 0.3 Å. Where a band edge is made of d levels whose shell isn't full, DD-RSH-CAM's gap can be far too wide: by 1 to 3 eV in the monoxides from MnO to NiO (Liu et al., 2020, J. Phys.: Condens. Matter 32, 015502). In our tests it is 0.7 eV too wide in TiO₂, whose shell is empty, and in LiCoO₂, whose cobalt has no moment, it is 6.5 eV where HSE06 gives 4.2.", "The remaining notes are on the crystal's structure and ground state.", "The gap of an oxide of Zn, Cd, In or tetravalent Sn in r²SCAN is often half the real one."], "caution": "Some of these results are doubtful; see the notes after them.", "values": {"host_band_gap_eV": 3.66, "stable_charges": [2, 1, 0], "further_charges_may_be_stable": true, "transition_levels": [{"charges": "+2/+1", "above_valence_band_eV": 1.02, "below_conduction_band_eV": 2.65}, {"charges": "+1/0", "above_valence_band_eV": 1.93, "below_conduction_band_eV": 1.73}]}, "structure": {"cell": {"a": 5.583, "b": 5.652, "c": 9.673, "beta": 125.22}, "sites": [["La", "4e", 0.2594, 0.0451, 0.7496], ["Zn", "2a", 0, 0, 0], ["Pd", "2d", 0.5, 0, 0.5], ["O", "4e", 0.169, 0.0186, 0.253], ["O", "4e", 0.2573, 0.7064, 0.0448], ["O", "4e", 0.3409, 0.213, 0.0456]], "relaxed_in": "r²SCAN", "starting_structure": "a calculated one from the Alexandria database"}, "ground_state": {"method": "r²SCAN", "program": "our DFT code", "energy_above_hull_meV_per_atom": 0, "magnetic_order": "none"}, "notes_on_the_results": {"notes": ["Charges from +2 to 0 were calculated, in a supercell of 80 atoms whose images lie 11.2 Å apart. There, at one mean-value k-point, away from Γ, VASP relaxed eight defect structures with PBEsol, and then, with r²SCAN, the best at each charge that the defect held. A relaxation stops, often at its first step in the second functional, once it is predicted to gain under 4 meV more in the first or 8 meV in the second, and that gain is counted. One that runs out of steps may have up to 50 meV left. The size correction (after Kumagai and Oba) uses a static permittivity of 22 to 23 by axis. Of three sites it is on the one that is lowest at a charge of +2, by 0.07 and 0.07 eV in PBEsol. Its other charges were started only there, and on another site its levels may differ.", "As the Fermi level rises through the gap, the defect's charge goes from +2 to +1, then 0. (+2/+1) lies 1.02 eV above the valence-band top and 2.65 eV below the conduction-band bottom. (+1/0) lies 1.93 eV above the valence-band top and 1.73 eV below the conduction-band bottom. No negative state was found to be stable in the gap.", "Counting from the valence-band top, the study from r²SCAN's energies, in HSE06's gap of 2.9 eV, has (+2/+1) at 1.09 eV; (+1/0) at 1.65 eV. That puts (+2/+1) 1.84 eV and (+1/0) 1.28 eV below HSE06's conduction-band bottom.", "At a charge of +2, its nearest Pd (at first 2.02 Å away) moves about 0.05 Å outwards, its nearest Zn (at first 2.07 Å away) moves about 0.15 Å outwards, and its nearest La (at first 2.44 Å away) moves about 0.15 Å outwards. At a charge of +1, with one unpaired electron and 84% of the atoms' spin on one Pd and one O, its nearest Pd (at first 2.02 Å away) moves about 0.05 Å inwards, its nearest Zn (at first 2.07 Å away) moves about 0.15 Å outwards, and its nearest La (at first 2.44 Å away) moves about 0.1 Å outwards. At a charge of 0, its nearest Pd (at first 2.02 Å away) moves about 0.25 Å inwards, its nearest Zn (at first 2.07 Å away) moves about 0.1 Å outwards, and its nearest La (at first 2.44 Å away) moves about 0.05 Å outwards.", "At a charge of +2, DD-RSH-CAM leaves a force of 1.2 eV/Å, net of any in the perfect cell, on an atom, so that state might gain up to some tenths of an eV by relaxing.", "No run was made at a negative charge, since the search stops where PBEsol shows no level of the defect's own for more electrons, so such a state isn't ruled out."]}, "run_times": {"this_property": ["Our DFT code, r²SCAN DFPT permittivity and Born charges with their ground state (20 atoms, 75 k-points, further k-points of its own for the field's response): 30 s on 16 vCPUs (AMD EPYC).", "Our DFT code, RPA@r²SCAN dielectric matrix at one q-point with its ground state (20 atoms, 2 k-points, 1,040 empty bands, 150 eV screening cutoff): 19 s on 16 vCPUs (Intel Xeon).", "Our DFT code, DD-RSH-CAM single point (20 atoms, 32 k-points): 2.0 min on 16 vCPUs (Intel Xeon).", "Our DFT code, r²SCAN single point (20 atoms, 36 k-points): 16 s on 4 vCPUs (Intel Xeon).", "Our DFT code, HSE06 single point (20 atoms, 32 k-points): 1.9 min on 16 vCPUs (Intel Xeon).", "Our DFT code, r²SCAN single point with band energies (20 atoms, 72 k-points, bands at 4 k-points): 24 s on 4 vCPUs (Intel Xeon).", "Our DFT code, r²SCAN DFPT Γ-point phonons, permittivity and Born charges with their ground state (20 atoms, 75 k-points, further k-points of its own for the field's response): 82 s on 16 vCPUs (Intel Xeon).", "pydefect, finite-size charge corrections, 10 runs: 2 to 3 s each on 4 vCPUs (AMD EPYC), summing to 27 s.", "Its runs, timed or not, include those on the perfect crystal, and the semilocal search for the defect's structures."]}}